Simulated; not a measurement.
{"material": "LaPt₅ on Ga₂AsSb(001)", "family": "metallic compounds on III–V and II–VI semiconductors", "design": {"semiconductor": "Ga2AsSb", "face": "(001)", "contact": "LaPt5"}, "name": "LaPt₅ on Ga₂AsSb(001)", "semiconductor": "Ga2AsSb", "semiconductor_face": "(001)", "contact": "LaPt5", "contact_structure": "relaxed from COD 1523073", "contact_space_group": "P6/mmm", "spin": "none, so any magnetic order is left out", "terminating_element": null, "segregated_element": null, "method": "Periodic cells of alternating semiconductor and contact, each with two interfaces and its own orientation of the contact, which takes the strain. The learned potential PET-MAD chose each cell's endings and arrangement. Our DFT code then relaxed all but the semiconductor's middle in r²SCAN (PAW, 480 eV). A barrier joins r²SCAN's Fermi level to the bulk's HSE06 band edges through the electrostatic potential in that middle, with spin–orbit coupling in the valence edge. It and the interface energy are means of the cell's two interfaces. The interface energy is against the bulk semiconductor and the strained contact, whose strain energy is the learned potential's, at the chemical potentials given, which are in the middle of any range that is left free, and against the pure element for any added atoms. That with no reservoir has each cell at the potentials that favour it least, of those that the two crystals allow with the difference between the two mixed elements held as given. A relaxation has settled once its forces are under 0.12 eV/Å and the next step promises under 0.03 eV, or once they are under 0.35 eV/Å and two steps have gained under 0.03 eV.", "check_against_measurements": {"summary": "This method failed its comparison with measurements on such contacts. Against 47 published barriers of cleanly laid contacts on III–V crystals, nearly all pure metals and two on an antimony-covered face, it was 0.30 eV off (root mean square), and 0.19 eV too low on average. The difference between two contacts on one crystal was 0.22 eV off, which is worse than the 0.17 eV of predicting none, though the difference between two semiconductors under one metal did beat that. These compounds, the ordered alloys and interface energies are unchecked. So these values are this method's, and aren't known to be a real contact's.", "properties": {}}, "notes": ["arsenic's chemical potential is against its layers as r²SCAN relaxed them, which lie much further apart than in grey arsenic", "every interface is clean and at 0 K; the search lets the outer 3 to 4 Å of each crystal mix, which for a reactive metal can take up most or all of the contact, as that may be only 11 Å thick", "the search is short and can miss the lowest arrangement, and the barriers have no image lowering or band bending", "the k-mesh is shifted to leave out the zone's centre, so states at a band's very edge aren't sampled; a negative barrier means that the Fermi level lies in the band, and its size is rough", "VASP supplied the band edges' small steps from the k-mesh to the true extrema, and the spin–orbit shift", "the two mixed elements' chemical potentials differ as the energies of formation of GaAs and GaSb do, or as nearly as the contact allows", "Ga₂AsSb is an ordered crystal, which stands for the alloy with equal parts", "a parent compound's calculated gap is 0.2 to 0.4 eV too narrow, so this crystal's is probably narrower than the real alloy's"], "caution": "Some of these results are doubtful; see the notes after them.", "electron_barrier_eV": 0.19, "hole_barrier_eV": 0.22, "hse06_band_gap_eV": 0.41, "interface_energy_J_per_m2": 0.07, "interface_energy_with_no_reservoir_J_per_m2": 0.35, "values_are": "means over the cells", "cells_without_a_result": 0, "barrier_standard_error_eV": 0.14, "barrier_standard_error_is": "from the 0.14 eV by which such a contact's cells usually scatter", "chemical_potentials_against_the_elements_eV": {"Ga": -0.2, "As": -0.63, "Sb": -0.2, "La": -2.51, "Pt": -0.5}, "cells": [{"contact_face": "(11-20)", "contact_strains_percent": [6.3, -0.7], "area_angstrom2": 87.2, "formula": "As20Ga45La12Pt56Sb20", "electron_barrier_eV": 0.19, "hole_barrier_eV": 0.22, "interface_energy_J_per_m2": 0.07, "rough_electron_barriers_at_the_semiconductors_upper_and_lower_faces_from_the_field_in_its_middle_eV": [0.3, 0.09], "k_mesh": [4, 4, 1], "largest_force_eV_per_angstrom": 0.068, "relaxation_settled": true, "thickest_mixed_layer_angstrom": 2.9, "contact_atoms": 68, "contact_atoms_over_3.6_angstrom_from_the_semiconductors": 37, "structure_from_the_learned_potential": {"lattice_angstrom": [[4.176, 8.351, 0.0], [-8.351, 4.176, 0.0], [-0.614, 1.345, 39.316]], "species": ["La", "La", "Pt", "Pt", "Pt", "Pt", "Pt", "Pt", "Ga", "Pt", "Pt", "Pt", "Ga", "Pt", "Ga", "La", "La", "Ga", "Pt", "Pt", "Pt", "Ga", "Pt", "Sb", "Sb", "Sb", "Sb", "Sb", "Ga", "Ga", "Ga", "Ga", "Ga", "As", "As", "As", "As", "As", "Ga", "Ga", "Ga", "Ga", "Ga", "Sb", "Sb", "Sb", "Sb", "Sb", "Ga", "Ga", "Ga", "Ga", "Ga", "As", "As", "As", "As", "As", "Ga", "Ga", "Ga", "Ga", "Ga", "Sb", "Sb", "Sb", "Sb", "Sb", "Ga", "Ga", "Ga", "Ga", "Ga", "As", "As", "As", "As", "As", "Ga", "Ga", "Ga", "Ga", "Ga", "Sb", "Sb", "Sb", "Sb", "Sb", "Ga", "Ga", "Ga", "Ga", "Ga", "As", "As", "As", "As", "Pt", "Pt", "Ga", "Ga", "Ga", "Ga", "Ga", "As", "Pt", "Pt", "Pt", "Pt", "Pt", "La", "Pt", "La", "Pt", "Pt", "Pt", "Pt", "Pt", "Pt", "Pt", "Pt", "Pt", "La", "La", "Pt", "Pt", "Pt", "Pt", "Pt", "La", "La", "Pt", "Pt", "Pt", "Pt", "Pt", "Pt", "Pt", "Pt", "Pt", "Pt", "La", "La", "Pt", "Pt", "Pt", "Pt", "Pt", "Pt", "Pt", "Pt", "Pt", "Pt"], "cartesian_positions_angstrom": [[-2.98, 6.312, -15.634], [-1.251, 10.572, -15.52], [-3.974, 11.797, -15.412], [-0.328, 4.86, -15.326], [-0.079, 2.038, -15.283], [-5.886, 7.534, -15.251], [2.024, 6.237, -15.191], [1.524, 9.143, -15.144], [-1.951, 3.27, -14.141], [-6.429, 5.041, -13.937], [-4.137, 9.252, -13.895], [-0.148, 7.343, -13.795], [-4.635, 6.652, -13.138], [-4.001, 4.11, -13.076], [0.278, 9.734, -12.959], [3.173, 8.114, -12.851], [1.0, 4.236, -12.796], [-2.169, 8.354, -12.7], [-2.023, 5.889, -12.176], [-1.941, 10.851, -12.097], [-2.086, 2.662, -11.737], [-6.241, 4.975, -11.485], [-4.492, 8.288, -11.285], [0.069, 6.385, -10.582], [-3.957, 5.907, -10.345], [-3.925, 10.652, -10.328], [-0.013, 2.078, -10.264], [-0.049, 10.498, -10.204], [0.056, 4.333, -8.819], [-4.17, 8.372, -8.754], [-0.066, 8.287, -8.76], [-0.042, 0.064, -8.558], [-4.159, 4.086, -8.429], [-6.293, 4.221, -7.198], [2.107, 4.211, -7.36], [2.011, 8.328, -7.3], [-1.994, 4.168, -7.28], [-2.115, 8.319, -7.332], [-2.097, 10.412, -5.909], [-6.261, 6.343, -5.896], [2.088, 6.249, -5.916], [-2.083, 2.078, -5.909], [-2.087, 6.259, -5.911], [-4.176, 2.088, -4.326], [-4.176, 6.264, -4.326], [-4.176, 10.439, -4.326], [0.0, 2.088, -4.326], [0.0, 6.264, -4.326], [-4.176, 4.176, -2.748], [-4.176, 8.351, -2.748], [0.0, 0.0, -2.748], [0.0, 4.176, -2.748], [0.0, 8.351, -2.748], [-6.264, 4.176, -1.374], [2.088, 4.176, -1.374], [2.088, 8.351, -1.374], [-2.088, 4.176, -1.374], [-2.088, 8.351, -1.374], [-2.088, 10.439, 0.0], [-6.264, 6.264, 0.0], [2.088, 6.264, 0.0], [-2.088, 2.088, 0.0], [-2.088, 6.264, 0.0], [-4.176, 2.088, 1.579], [-4.176, 6.264, 1.579], [-4.176, 10.439, 1.579], [0.0, 2.088, 1.579], [0.0, 6.264, 1.579], [-4.176, 4.176, 3.158], [-4.176, 8.351, 3.158], [0.0, 0.0, 3.158], [0.0, 4.176, 3.158], [0.0, 8.351, 3.158], [-6.264, 4.176, 4.531], [2.088, 4.176, 4.531], [2.088, 8.351, 4.531], [-2.088, 4.176, 4.531], [-2.088, 8.351, 4.531], [-2.074, 10.441, 5.926], [-6.256, 6.27, 5.931], [2.143, 6.256, 5.851], [-2.118, 2.094, 5.94], [-2.118, 6.262, 5.93], [0.069, 6.196, 7.376], [-0.011, 2.098, 7.513], [-4.178, 10.384, 7.51], [-4.202, 6.273, 7.56], [-4.198, 2.176, 7.565], [-0.031, 8.285, 8.911], [-4.165, 12.493, 9.042], [-0.146, 4.213, 9.095], [-4.148, 8.378, 9.238], [-4.056, 4.253, 9.287], [-2.005, 7.522, 10.304], [2.022, 8.437, 10.339], [-6.376, 3.953, 10.525], [-6.246, 8.007, 10.613], [-1.978, 4.726, 10.698], [-2.667, 9.872, 11.102], [-1.8, 2.319, 11.278], [0.278, 5.487, 11.603], [-7.049, 6.077, 12.002], [-4.717, 10.669, 12.165], [-0.716, 8.795, 12.24], [-3.634, 4.376, 12.451], [1.402, 7.563, 12.633], [-0.565, 3.497, 13.137], [2.095, 4.7, 13.143], [-3.251, 2.07, 13.28], [-0.543, 0.7, 13.3], [-3.7, 7.458, 13.419], [-0.901, 6.241, 13.611], [-6.142, 3.299, 13.685], [-6.877, 6.44, 14.496], [-4.901, 10.819, 14.649], [-2.686, 4.53, 14.69], [-0.647, 8.662, 14.717], [-5.248, 8.304, 15.808], [-4.854, 5.496, 16.024], [-2.377, 6.91, 16.047], [-2.791, 9.68, 16.05], [-4.422, 2.705, 16.057], [-1.698, 1.424, 16.017], [0.462, 5.529, 16.071], [-7.402, 4.172, 16.136], [-2.748, 4.485, 17.358], [-0.706, 8.67, 17.416], [-6.934, 6.616, 17.272], [-4.872, 10.68, 17.362], [-5.868, 3.449, 18.672], [-3.835, 7.619, 18.625], [-0.359, 0.652, 18.664], [1.754, 4.813, 18.68], [-0.664, 3.432, 18.654], [1.412, 7.6, 18.661], [-3.082, 2.031, 18.663], [-1.006, 6.209, 18.68], [-6.927, 6.546, 19.944], [-4.876, 10.723, 20.016], [-2.76, 4.441, 20.001], [-0.611, 8.664, 20.066], [-1.754, 1.392, 21.314], [0.415, 5.527, 21.318], [-4.483, 2.738, 21.364], [-2.332, 6.868, 21.213], [-4.848, 5.522, 21.299], [-2.754, 9.7, 21.32], [-7.355, 4.143, 21.237], [-5.226, 8.294, 21.287], [-2.784, 4.499, 22.688], [-0.676, 8.668, 22.736], [-6.958, 6.54, 22.622], [-4.862, 10.698, 22.698]]}, "structure_relaxed_in_r2scan": {"lattice_angstrom": [[4.176, 8.351, 0.0], [-8.351, 4.176, 0.0], [-0.635, 1.325, 39.325]], "species": ["La", "La", "Pt", "Pt", "Pt", "Pt", "Pt", "Pt", "Ga", "Pt", "Pt", "Pt", "Ga", "Pt", "Ga", "La", "La", "Ga", "Pt", "Pt", "Pt", "Ga", "Pt", "Sb", "Sb", "Sb", "Sb", "Sb", "Ga", "Ga", "Ga", "Ga", "Ga", "As", "As", "As", "As", "As", "Ga", "Ga", "Ga", "Ga", "Ga", "Sb", "Sb", "Sb", "Sb", "Sb", "Ga", "Ga", "Ga", "Ga", "Ga", "As", "As", "As", "As", "As", "Ga", "Ga", "Ga", "Ga", "Ga", "Sb", "Sb", "Sb", "Sb", "Sb", "Ga", "Ga", "Ga", "Ga", "Ga", "As", "As", "As", "As", "As", "Ga", "Ga", "Ga", "Ga", "Ga", "Sb", "Sb", "Sb", "Sb", "Sb", "Ga", "Ga", "Ga", "Ga", "Ga", "As", "As", "As", "As", "Pt", "Pt", "Ga", "Ga", "Ga", "Ga", "Ga", "As", "Pt", "Pt", "Pt", "Pt", "Pt", "La", "Pt", "La", "Pt", "Pt", "Pt", "Pt", "Pt", "Pt", "Pt", "Pt", "Pt", "La", "La", "Pt", "Pt", "Pt", "Pt", "Pt", "La", "La", "Pt", "Pt", "Pt", "Pt", "Pt", "Pt", "Pt", "Pt", "Pt", "Pt", "La", "La", "Pt", "Pt", "Pt", "Pt", "Pt", "Pt", "Pt", "Pt", "Pt", "Pt"], "cartesian_positions_angstrom": [[-2.938, 6.324, -15.636], [-1.219, 10.596, -15.527], [-3.922, 11.805, -15.395], [-0.313, 4.876, -15.321], [-0.06, 2.043, -15.318], [-5.829, 7.546, -15.195], [2.049, 6.234, -15.209], [1.53, 9.155, -15.12], [-1.918, 3.254, -14.134], [-6.388, 5.088, -13.946], [-4.122, 9.349, -13.862], [-0.138, 7.332, -13.806], [-4.581, 6.65, -13.099], [-3.994, 4.068, -13.106], [0.284, 9.742, -12.935], [3.212, 8.209, -12.881], [1.001, 4.19, -12.802], [-2.157, 8.367, -12.715], [-2.062, 5.917, -12.207], [-1.945, 10.852, -12.07], [-2.078, 2.67, -11.705], [-6.206, 4.976, -11.472], [-4.483, 8.299, -11.267], [0.047, 6.37, -10.603], [-3.931, 5.916, -10.304], [-3.978, 10.681, -10.36], [0.0, 2.065, -10.229], [-0.049, 10.474, -10.172], [0.048, 4.338, -8.812], [-4.188, 8.368, -8.76], [-0.092, 8.268, -8.759], [-0.059, 0.047, -8.527], [-4.163, 4.077, -8.414], [-6.299, 4.207, -7.185], [2.099, 4.213, -7.348], [1.986, 8.318, -7.291], [-1.994, 4.156, -7.271], [-2.135, 8.312, -7.332], [-2.096, 10.398, -5.907], [-6.263, 6.336, -5.896], [2.086, 6.249, -5.908], [-2.084, 2.062, -5.908], [-2.089, 6.253, -5.91], [-4.176, 2.088, -4.326], [-4.176, 6.264, -4.326], [-4.176, 10.439, -4.326], [0.0, 2.088, -4.326], [0.0, 6.264, -4.326], [-4.176, 4.176, -2.748], [-4.176, 8.351, -2.748], [0.0, 0.0, -2.748], [0.0, 4.176, -2.748], [0.0, 8.351, -2.748], [-6.264, 4.176, -1.374], [2.088, 4.176, -1.374], [2.088, 8.351, -1.374], [-2.088, 4.176, -1.374], [-2.088, 8.351, -1.374], [-2.088, 10.439, 0.0], [-6.264, 6.264, 0.0], [2.088, 6.264, 0.0], [-2.088, 2.088, 0.0], [-2.088, 6.264, 0.0], [-4.176, 2.088, 1.579], [-4.176, 6.264, 1.579], [-4.176, 10.439, 1.579], [0.0, 2.088, 1.579], [0.0, 6.264, 1.579], [-4.176, 4.176, 3.158], [-4.176, 8.351, 3.158], [0.0, 0.0, 3.158], [0.0, 4.176, 3.158], [0.0, 8.351, 3.158], [-6.264, 4.176, 4.531], [2.088, 4.176, 4.531], [2.088, 8.351, 4.531], [-2.088, 4.176, 4.531], [-2.088, 8.351, 4.531], [-2.073, 10.445, 5.922], [-6.272, 6.27, 5.924], [2.137, 6.254, 5.862], [-2.12, 2.092, 5.938], [-2.106, 6.262, 5.92], [0.064, 6.2, 7.395], [-0.017, 2.11, 7.514], [-4.171, 10.39, 7.504], [-4.198, 6.26, 7.522], [-4.2, 2.204, 7.561], [-0.028, 8.323, 8.897], [-4.152, 12.499, 9.033], [-0.163, 4.21, 9.123], [-4.159, 8.338, 9.185], [-4.022, 4.277, 9.298], [-2.023, 7.565, 10.28], [2.03, 8.483, 10.296], [-6.354, 3.988, 10.513], [-6.244, 7.971, 10.572], [-1.969, 4.764, 10.745], [-2.639, 9.911, 11.057], [-1.827, 2.321, 11.325], [0.337, 5.493, 11.577], [-7.042, 6.078, 12.0], [-4.705, 10.636, 12.191], [-0.723, 8.751, 12.253], [-3.674, 4.364, 12.445], [1.434, 7.57, 12.575], [-0.544, 3.509, 13.152], [2.132, 4.686, 13.124], [-3.336, 2.07, 13.28], [-0.551, 0.709, 13.255], [-3.701, 7.376, 13.367], [-0.894, 6.252, 13.56], [-6.19, 3.29, 13.661], [-6.87, 6.435, 14.49], [-4.943, 10.857, 14.677], [-2.679, 4.519, 14.66], [-0.66, 8.645, 14.728], [-5.22, 8.28, 15.794], [-4.846, 5.481, 15.986], [-2.401, 6.916, 16.023], [-2.801, 9.687, 16.016], [-4.436, 2.7, 16.042], [-1.673, 1.456, 16.019], [0.473, 5.545, 16.065], [-7.363, 4.159, 16.138], [-2.752, 4.484, 17.338], [-0.738, 8.663, 17.414], [-6.923, 6.619, 17.261], [-4.871, 10.671, 17.362], [-5.888, 3.435, 18.684], [-3.831, 7.611, 18.646], [-0.373, 0.645, 18.704], [1.763, 4.795, 18.66], [-0.668, 3.421, 18.635], [1.398, 7.592, 18.641], [-3.125, 2.034, 18.662], [-1.023, 6.205, 18.682], [-6.938, 6.545, 19.949], [-4.898, 10.727, 20.025], [-2.754, 4.422, 19.996], [-0.605, 8.657, 20.075], [-1.748, 1.396, 21.325], [0.418, 5.515, 21.335], [-4.48, 2.736, 21.366], [-2.337, 6.855, 21.223], [-4.843, 5.528, 21.288], [-2.757, 9.695, 21.323], [-7.356, 4.14, 21.258], [-5.232, 8.293, 21.305], [-2.788, 4.504, 22.691], [-0.665, 8.671, 22.747], [-6.941, 6.542, 22.644], [-4.85, 10.684, 22.718]]}}], "notes_on_the_results": {"notes": ["at electron barriers under 0.19 eV the Fermi level is inside r²SCAN's own conduction band, whose electrons may hold the barrier up", "in its cell the two crystals have mixed, so the interface isn't abrupt: the barrier there is that of the mixed layer found, and not of the contact's own crystal and face, and the interface energy includes the heat of that reaction, as far as this thin cell and short search let it go", "the search could add or remove atoms at the chemical potentials given, as if from a reservoir, and the interface energy includes what that gained; had the two crystals been their only source, with pure elements left over or the alloy's proportions shifted, the same cells would give 0.35 J/m², or less if those elements reacted in turn", "along (001) this ordered alloy is a stack of pure planes, and the search tried only three of each face's four endings, so which parent compound's layer meets the contact, and a surplus of up to a plane, may come from that limit or from only a slight preference"]}, "run_times": ["structure search with the learned potential PET-MAD (153 atoms): 696 s on 16 vCPUs (AMD EPYC).", "r²SCAN relaxation in our DFT code (153 atoms): 196 s on 16 vCPUs (AMD EPYC).", "r²SCAN single point in our DFT code (153 atoms): 591 s on 60 vCPUs (AMD EPYC)."]}